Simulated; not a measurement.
{"material": "amorphous Al₀.₆Nb₀.₄O₁.₉ on GaN", "family": "amorphous insulators on GaN and silicon carbide", "design": {"channel": "GaN", "host": "Al", "guest": "Nb", "share": 0.4, "nitrogen": 0}, "what": "one cell of amorphous Al₀.₆Nb₀.₄O₁.₉", "formula": "Al23Nb15O72", "method": "Quenched from the melt with the learned potential PET-MAD, which also gave the vibrations, and relaxed with its cell in r²SCAN (our DFT code). The gap with vibrations is from one snapshot, so its difference from the gap at rest is noisy. A gap is at Γ. It passes over one filled level for every 20 anions, and up to as many empty ones that are spread over fewer than ten atoms. The number of empty levels that are passed over is 2 in r²SCAN, 2 in HSE06, and in dielectric-dependent PBE0 2 at rest and 4 in the snapshot. So those four gaps may not all end on the same level. With 2 empty levels passed over in each, and the same filled ones, the gaps would be 3.72, 4.84, 6.14 and 5.68 eV. Our DFT code is version 0.2.0, and VASP is version 6.6.1, in our patched build r10. PET-MAD gives forces in two ways, as the gradient of its energy and by a quicker direct prediction, which needn't agree with it. This cell was quenched with the gradient, and the glasses in the method's own check against measurements with the direct forces. The optical permittivity is from r²SCAN in VASP.", "check_against_measurements": {"summary": "Barriers for holes were compared with 18 photoemission values from three groups, mostly of simple oxides on GaN. A change of insulator within one group's values was 0.63 eV off, against 1.03 eV for predicting no change, but among the metal oxides alone it was hardly better than predicting no change. Barriers for electrons failed the same check (1.6 eV off, no better than no change), and oxynitrides, the interface's own dipole and the other properties are unchecked.", "properties": {"barrier for holes": {"bar": "missed, with an error in a change of 0.63 eV, where 0.5 was allowed and predicting no change gives 1.03", "least_change_taken_as_resolved": "0.65 eV"}}, "failed": {"barrier for electrons": "an error in a change of 1.63 eV, against a bar of 0.50 and 1.60 for predicting no change"}}, "known_limit": "Against 12 measured cases on GaN and SiC, ten of this method's conduction edges were within about 0.8 eV, as often high as low. MgO's was about 3 eV too low, and that of an oxide of Al and Ti 1.5 eV too high. So a change in the barrier for electrons between insulators was no better than predicting none.", "caveats": ["By our own rule, a cell is partly crystallised if its cations' strongest Bragg peak is over half a perfect crystal's. Glassy ones have 0.15 to 0.4 of it, and some lie between.", "The hybrid's gaps of these glasses can miss those of real films by about 2 eV either way. Silica's is 9.9 eV against a measured 8.9 (Afanas'ev and Stesmans, 2000), and MgO's barriers on GaN are 2.3 eV for holes and 0.1 for electrons, against a measured 1.2 and 2.8 (Supardan and colleagues, 2019)."], "quench_ps": 14.1, "partly_crystallised": false, "density_g_cm3": 3.582, "optical_permittivity_zz": 3.286, "gap_ev": {"r2scan": 3.719, "hse06": 4.843, "dielectric_dependent_pbe0": 6.142, "dielectric_dependent_pbe0_with_vibrations": 5.838}, "cations": {"Al": {"anions_around": 4.478, "median_bond_angstrom": 1.801}, "Nb": {"anions_around": 5.333, "median_bond_angstrom": 1.94}}, "largest_force_left_ev_angstrom": 0.053, "structure_from_learned_potential": {"lattice_angstrom": [[11.439, 0.0, 0.0], [0.0, 11.439, 0.0], [0.0, 0.0, 11.439]], "sites_fractional": [["O", 0.55, 0.1097, 0.1494], ["Al", 0.6271, 0.5881, 0.0484], ["O", 0.5896, 0.123, 0.7963], ["O", 0.8897, 0.3382, 0.0107], ["Al", 0.7425, 0.8327, 0.1825], ["O", 0.3065, 0.0427, 0.801], ["Al", 0.357, 0.4417, 0.097], ["O", 0.4586, 0.6599, 0.4667], ["O", 0.3138, 0.4741, 0.4657], ["Nb", 0.0267, 0.8512, 0.2392], ["O", 0.4388, 0.1279, 0.6217], ["Nb", 0.6408, 0.6375, 0.7907], ["O", 0.7779, 0.5639, 0.3965], ["Nb", 0.1279, 0.0149, 0.725], ["O", 0.7987, 0.717, 0.7672], ["O", 0.203, 0.3022, 0.3125], ["O", 0.9939, 0.9835, 0.6436], ["Nb", 0.8867, 0.7018, 0.9185], ["Al", 0.3057, 0.9846, 0.2453], ["O", 0.2031, 0.267, 0.5708], ["O", 0.3006, 0.5264, 0.2172], ["Al", 0.9058, 0.4826, 0.4159], ["Al", 0.9635, 0.231, 0.8764], ["O", 0.4434, 0.2567, 0.4322], ["Nb", 0.4102, 0.1581, 0.7945], ["O", 0.324, 0.294, 0.8099], ["O", 0.92, 0.345, 0.3477], ["O", 0.9968, 0.6199, 0.7839], ["Al", 0.4275, 0.1923, 0.1109], ["Al", 0.8875, 0.0073, 0.5394], ["O", 0.0508, 0.1845, 0.1867], ["O", 0.6502, 0.3392, 0.3243], ["O", 0.3054, 0.1221, 0.1764], ["O", 0.2645, 0.3044, 0.0594], ["O", 0.4804, 0.5314, 0.0539], ["Nb", 0.9046, 0.5967, 0.6576], ["O", 0.6569, 0.2742, 0.6267], ["Nb", 0.2829, 0.3185, 0.4532], ["O", 0.0862, 0.7114, 0.1606], ["Al", 0.7276, 0.1559, 0.7152], ["O", 0.678, 0.2234, 0.9938], ["Al", 0.1946, 0.2323, 0.1784], ["Nb", 0.5993, 0.2702, 0.4574], ["O", 0.7397, 0.6021, 0.9421], ["O", 0.4516, 0.1595, 0.961], ["O", 0.349, 0.0203, 0.3888], ["O", 0.7553, 0.5222, 0.6896], ["Nb", 0.4763, 0.8116, 0.0701], ["Al", 0.3674, 0.5838, 0.3692], ["O", 0.5606, 0.4917, 0.7709], ["O", 0.9464, 0.4695, 0.5658], ["O", 0.6191, 0.7297, 0.1343], ["O", 0.5176, 0.9294, 0.9699], ["Al", 0.6138, 0.5787, 0.4252], ["O", 0.1661, 0.9321, 0.2202], ["O", 0.8202, 0.7943, 0.0459], ["O", 0.7535, 0.0078, 0.8833], ["O", 0.8533, 0.7696, 0.2755], ["O", 0.6611, 0.724, 0.4665], ["O", 0.0845, 0.1465, 0.8012], ["O", 0.4128, 0.8884, 0.1948], ["O", 0.543, 0.9262, 0.5135], ["O", 0.9516, 0.1083, 0.9756], ["Al", 0.641, 0.4249, 0.659], ["O", 0.083, 0.4498, 0.1438], ["O", 0.965, 0.5876, 0.9997], ["Al", 0.3911, 0.6094, 0.9325], ["Nb", 0.3812, 0.998, 0.5423], ["Al", 0.529, 0.7716, 0.5415], ["O", 0.3721, 0.8333, 0.6062], ["O", 0.1576, 0.6763, 0.5928], ["O", 0.3467, 0.7323, 0.0207], ["O", 0.9624, 0.8588, 0.9009], ["O", 0.9327, 0.9641, 0.1648], ["O", 0.0521, 0.8291, 0.3965], ["Al", 0.001, 0.4404, 0.0118], ["Nb", 0.929, 0.1967, 0.2897], ["Al", 0.6735, 0.073, 0.2296], ["Nb", 0.2577, 0.7475, 0.6951], ["O", 0.5948, 0.4485, 0.5152], ["O", 0.4538, 0.3349, 0.1658], ["O", 0.7851, 0.1954, 0.2], ["O", 0.9305, 0.6988, 0.527], ["O", 0.5725, 0.7324, 0.6838], ["O", 0.7221, 0.9885, 0.094], ["O", 0.5191, 0.5376, 0.3038], ["O", 0.076, 0.3552, 0.9034], ["O", 0.7539, 0.0633, 0.5937], ["Al", 0.6786, 0.9728, 0.4535], ["Al", 0.76, 0.3142, 0.0819], ["Al", 0.0905, 0.6903, 0.4555], ["Nb", 0.8765, 0.9698, 0.9916], ["O", 0.8112, 0.8919, 0.4755], ["O", 0.2224, 0.0152, 0.5882], ["O", 0.6835, 0.4478, 0.1194], ["O", 0.8457, 0.2235, 0.7808], ["O", 0.9331, 0.0948, 0.4143], ["O", 0.6527, 0.1211, 0.3917], ["Al", 0.5692, 0.4205, 0.2207], ["Al", 0.2293, 0.358, 0.9125], ["O", 0.1707, 0.8559, 0.7784], ["O", 0.6769, 0.9302, 0.2944], ["Al", 0.8111, 0.7396, 0.4244], ["O", 0.2899, 0.4924, 0.9598], ["Nb", 0.6192, 0.0763, 0.9677], ["Nb", 0.138, 0.5757, 0.2321], ["O", 0.2241, 0.6627, 0.3634], ["O", 0.3329, 0.6469, 0.7905], ["O", 0.0291, 0.5678, 0.364], ["O", 0.538, 0.6812, 0.919]]}, "structure_after_r2scan": {"lattice_angstrom": [[11.267, 0.115, 0.145], [0.115, 11.4, -0.267], [0.145, -0.267, 11.437]], "sites_fractional": [["O", 0.5439, 0.1125, 0.1425], ["Al", 0.6353, 0.5721, 0.0628], ["O", 0.6031, 0.1181, 0.7879], ["O", 0.8943, 0.3293, 0.0098], ["Al", 0.7407, 0.8083, 0.1939], ["O", 0.334, 0.0438, 0.741], ["Al", 0.3689, 0.4462, 0.0917], ["O", 0.45, 0.6555, 0.4795], ["O", 0.2982, 0.4773, 0.4724], ["Nb", 0.029, 0.8591, 0.2508], ["O", 0.4663, 0.1512, 0.5997], ["Nb", 0.6372, 0.6547, 0.7958], ["O", 0.7756, 0.5564, 0.4059], ["Nb", 0.1249, 0.0163, 0.7075], ["O", 0.8007, 0.7205, 0.7794], ["O", 0.1904, 0.3041, 0.3158], ["O", 0.9808, 0.9877, 0.6441], ["Nb", 0.8872, 0.6919, 0.9275], ["Al", 0.3078, 0.0011, 0.2545], ["O", 0.2125, 0.256, 0.5732], ["O", 0.3046, 0.5257, 0.2184], ["Al", 0.9069, 0.4732, 0.4143], ["Al", 0.9704, 0.2269, 0.8763], ["O", 0.4422, 0.2749, 0.4157], ["Nb", 0.4314, 0.1641, 0.7799], ["O", 0.3406, 0.2995, 0.8036], ["O", 0.9213, 0.3321, 0.346], ["O", 0.9913, 0.6007, 0.7917], ["Al", 0.421, 0.1957, 0.1], ["Al", 0.8871, 0.0052, 0.5277], ["O", 0.0508, 0.1858, 0.171], ["O", 0.6575, 0.3325, 0.3413], ["O", 0.3015, 0.1295, 0.1753], ["O", 0.2775, 0.3033, 0.0536], ["O", 0.4883, 0.5321, 0.0369], ["Nb", 0.903, 0.5912, 0.661], ["O", 0.654, 0.2861, 0.6391], ["Nb", 0.2764, 0.3197, 0.4522], ["O", 0.0891, 0.7166, 0.1684], ["Al", 0.735, 0.1665, 0.7071], ["O", 0.6744, 0.2219, 0.9873], ["Al", 0.1908, 0.246, 0.1735], ["Nb", 0.5925, 0.2652, 0.4697], ["O", 0.7334, 0.598, 0.9454], ["O", 0.4471, 0.1493, 0.948], ["O", 0.3548, 0.0438, 0.3964], ["O", 0.7485, 0.5281, 0.6892], ["Nb", 0.4752, 0.809, 0.0759], ["Al", 0.3625, 0.5796, 0.3766], ["O", 0.5481, 0.5113, 0.7798], ["O", 0.9487, 0.4642, 0.5629], ["O", 0.6151, 0.717, 0.1432], ["O", 0.5182, 0.9289, 0.9803], ["Al", 0.6071, 0.5747, 0.4334], ["O", 0.1666, 0.9423, 0.2426], ["O", 0.8124, 0.7952, 0.0529], ["O", 0.7586, 0.9869, 0.8803], ["O", 0.8548, 0.756, 0.2807], ["O", 0.651, 0.725, 0.4562], ["O", 0.1, 0.1494, 0.7972], ["O", 0.4118, 0.8944, 0.2032], ["O", 0.5373, 0.9301, 0.5097], ["O", 0.9557, 0.0986, 0.965], ["Al", 0.6279, 0.4365, 0.6663], ["O", 0.0903, 0.4414, 0.1464], ["O", 0.9604, 0.58, 0.0142], ["Al", 0.3929, 0.612, 0.928], ["Nb", 0.3806, 0.0144, 0.5494], ["Al", 0.5214, 0.777, 0.5428], ["O", 0.3718, 0.8405, 0.6055], ["O", 0.1507, 0.6824, 0.598], ["O", 0.3425, 0.7298, 0.0338], ["O", 0.9722, 0.8385, 0.9155], ["O", 0.9327, 0.9679, 0.1722], ["O", 0.0426, 0.8322, 0.4077], ["Al", 0.0039, 0.4338, 0.0182], ["Nb", 0.9297, 0.1828, 0.2796], ["Al", 0.6656, 0.0725, 0.224], ["Nb", 0.2603, 0.7525, 0.6928], ["O", 0.5818, 0.4501, 0.5243], ["O", 0.4624, 0.3373, 0.1587], ["O", 0.7826, 0.1941, 0.197], ["O", 0.9239, 0.6969, 0.5353], ["O", 0.5786, 0.7413, 0.6801], ["O", 0.7265, 0.0067, 0.086], ["O", 0.5174, 0.5301, 0.3102], ["O", 0.0838, 0.3523, 0.9049], ["O", 0.7534, 0.0799, 0.5755], ["Al", 0.6735, 0.9744, 0.4441], ["Al", 0.762, 0.3025, 0.08], ["Al", 0.0822, 0.6925, 0.4617], ["Nb", 0.8792, 0.9641, 0.9933], ["O", 0.8025, 0.8887, 0.4744], ["O", 0.2088, 0.0051, 0.5637], ["O", 0.6879, 0.4389, 0.1315], ["O", 0.8549, 0.2212, 0.7784], ["O", 0.9399, 0.0807, 0.4017], ["O", 0.6408, 0.1173, 0.3834], ["Al", 0.5756, 0.4046, 0.2375], ["Al", 0.2383, 0.3592, 0.9099], ["O", 0.1745, 0.8711, 0.7769], ["O", 0.6763, 0.9279, 0.2831], ["Al", 0.8068, 0.7315, 0.4287], ["O", 0.2916, 0.4957, 0.9613], ["Nb", 0.6221, 0.0686, 0.9639], ["Nb", 0.139, 0.5774, 0.2328], ["O", 0.219, 0.663, 0.3673], ["O", 0.3272, 0.6542, 0.7923], ["O", 0.0265, 0.5654, 0.3644], ["O", 0.5283, 0.7058, 0.9155]]}, "run_times": ["r²SCAN and HSE06 on the channel's crystal in our DFT code (4 atoms): 11 s on 16 vCPUs (Intel Xeon).", "melt and quench of the insulator on the channel with PET-MAD, 10 runs (293 atoms): 751 to 2,015 s each on 16 vCPUs (AMD EPYC, Intel Xeon).", "r²SCAN relaxation of the stack in our DFT code, 10 runs (383 atoms): 513 to 1,626 s each on 16 vCPUs (Intel Xeon).", "melt, quench and vibrations of the glass with PET-MAD, on its energy's gradient, 6 runs (110 atoms): 4,054 to 4,277 s each on 4 vCPUs (AMD EPYC).", "r²SCAN relaxation of the glass in our DFT code, 6 runs (110 atoms): 140 to 361 s each on 16 vCPUs (AMD EPYC, Intel Xeon).", "levels of the glass in our DFT code, once with HSE06 and twice with dielectric-dependent PBE0, 6 runs (110 atoms): 184 to 586 s each on 16 vCPUs (AMD EPYC, Intel Xeon)."]}